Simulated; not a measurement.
{"property": "capture of carriers at a defect's level", "host": "wurtzite GaN", "formula": "GaN", "space_group": "P6_3mc", "defect": "Al on a site of Ga next to an interstitial Ga", "symbol": "Al_Ga–Ga_i", "level": "(+3/+2)", "method": "Every value is calculated by DFT, and not measured, in our plane-wave PAW DFT code. Each is under its method's name: the screened hybrid HSE06; DD-r²SCAN, which is r²SCAN with a share of 1/ε∞ = 0.184 of unscreened exact exchange; the middle-range hybrid HISS; or plain r²SCAN, whose gap is too narrow. The cell has 156 sites, on r²SCAN's lattice, with one mean-value k-point and smooth cutoffs centred on 480 eV (HSE06 and HISS) and 510 eV (DD-r²SCAN and r²SCAN). Each charge's start came from a search of many sites, shapes and spins in r²SCAN and HSE06, on an earlier build. HSE06 relaxed those starts. To find two states that a downhill path joins, one charge's structure is then given the other charge and relaxed. Each method relaxed both states at those spins, and followed each along the line through the minima, with closed shells kept unpolarised. Lower electronic states were searched for at both minima's structures, and not at the other points. The points take a looser SCF tolerance than the default, which moved a test's energy by under 0.2 meV. Where the carrier leaves its orbital on the defect, the difference of the two curves is extended as a straight line. Levels have Kumagai and Oba's correction (Phys. Rev. B 89, 195205), and count from that method's own band edges. The ions beyond the cell are added, as a second vibration that a point charge displaces, to the relaxation energies, Huang–Rhys factors, light, barriers and cross-sections. Cross-sections follow Alkauskas, Yan and Van de Walle (Phys. Rev. B 90, 075202), on each method's anharmonic curves. All take HSE06's electron–phonon coupling with the bands within 26 meV of the edge, uncorrected for the cell's charge, and a point charge's Sommerfeld factor at HSE06's harmonic mean mass. That analysis is by our own code. There is no spin–orbit coupling, dispersion term, vibrational entropy or narrowing of the gap by vibrations.", "lab_check": {"result": "This kind missed most of the marks that were set before it was compared with measurements. Only its levels passed. The figures are HSE06's, mostly for Si, Ge and GaN, and no gate oxide or silicon nitride was checked.", "levels": "Passed in HSE06 and DD-r²SCAN, and missed in the other two. 55 of 57 were found, and missed by 0.13 eV on average (10% of the gap), and by up to 0.67. DD-r²SCAN's missed by 0.13, HISS's by 0.18 and r²SCAN's by 0.28. Differences within a host missed by 0.14 eV, which is 90% of their mean size, though those over 0.2 eV had the right sign in 93% of pairs. The only three in oxides (Ga₂O₃ and ZnO) were all about 0.4 eV too shallow (34 to 71% of their depth). HSE06's gaps of GaN and AlN are 8% too narrow, and the other hybrids' 5 to 16% too wide. Oxides' gaps may be further off.", "relaxation_energies": "Missed. 20 were too large by 0.17 eV on average (53% of the measured mean), as an offset and not a factor, and the other hybrids' were larger still. In GaN about 0.07 eV of that comes from how the measured ones are defined. Changes within a host were good to 28%, and those over 0.1 eV had the right sign in 96% of pairs. Ten phonon energies were 37% too low, largely as they leave out the ions beyond the cell.", "light": "Missed. All 16 energies were too low, by 0.45 eV on average (17%; DD-r²SCAN's missed by 12% and HISS's by 11%) and by up to 1.3 in ZnO, though changes over 0.2 eV within a host all had the right sign. Ten widths in GaN were within 11% on average, but their order was unreliable.", "cross_sections": "Missed badly. 30 of 44 got a value. The 16 that release under three times their relaxation energy were off by a median factor of 10, and by up to 10⁵. The other 14 were off by a median factor of about 6,000, and by up to 10¹⁰ or more, nearly all too low, as were all 7 at attractive centres.", "barriers": "Missed. The cross-sections' own had a value for only 11, which missed by 0.02 eV on average, or as much as their size. Of the 16 classical barriers on the curves, 8 were under 0.1 eV, and the rest were 0.12 to 2.3 eV. So a high barrier or a small cross-section here doesn't show that the real capture is slow."}, "known_error": "A random sample, of 69 levels of 25 defects, was repeated in HSE06 in a cell about twice as large, at one k-point. In gaps over 2 eV the levels moved by 0.3% of the gap on average, the relaxation energies by 1.5% of their mean and the barriers by 5% of theirs. In narrower gaps those were 1.3%, 7% and 27%, the last mostly in a few cases. Cross-sections typically moved under twofold, but at worst by over 10⁵ (in Ge). By the later, fuller set of those repeats, about one in nine distances between the minima, and one in seven Huang–Rhys factors, moved by 10% or more. Searching 26 crossings in all coordinates changed their barriers by about 20% of their mean, and lowered 5 by over 0.1 eV. In a small cell, VASP's HSE06 repeated 172 sums of the two relaxation energies to 0.3% of their mean in the wider gaps, and to 0.5% in the narrower. In one more it ended in another electronic state, and was 55% higher. A barrier that rests on an extended curve is rough. Searching 61 defects again, with three times the random moves, found a lower state at 7 of their 183 stable charges (4%).", "definitions": "Q is the mass-weighted distance along the straight line from the higher charge's minimum (x = 0) to the lower's (x = 1). A charge's relaxation energy is its energy at the other's structure above its own minimum. Its phonon energy is from the cell's curvature along Q about that minimum, and its Huang–Rhys factor counts the phonons in its relaxation. A barrier on the curves is the least classical energy at which the two states meet, with the carrier at its band's edge. Tunnelling or a crossing off the line can make a real activation energy far lower, and a repulsive centre's field adds to it. Marcus's is (released − λ)²/4λ, for the mean relaxation energy λ, where the two are within twofold. A capture is inverted if it releases more than the final charge's relaxation energy. Light's energies are vertical ones, between the level and that band's edge. They're given where they lie in the gap and both charges keep the carrier on the defect, and don't show that it glows. A width is at half height, for a Gaussian. It takes one vibration along the line for all those in the cell, and so is narrower than they would give wherever soft and stiff ones both take part. A cross-section is for direct capture by many phonons alone, into one final structure, and is the coefficient over √(3kT/m), with the density-of-states mass. It leaves out capture through excited or hydrogen-like states, other vibrations, Auger capture and light, so a real one can be far larger. The carrier is taken to be in its band, though many oxides trap holes by themselves. A host's atom between the sites, with an empty site beside it, has sometimes just swung aside by about 1 Å, with its bonds whole. A small v is a vacancy.", "notes_with_values_in_HSE06_unless_they_name_another_method": ["Some of these results are doubtful; see the notes after them."], "band_gap_eV": {"HSE06": 3.21, "DD-r²SCAN": 3.69, "HISS": 4.06, "r²SCAN": 2.36}, "level_above_valence_band_eV": {"HSE06": 2.68, "DD-r²SCAN": 2.83, "HISS": 3.09, "r²SCAN": 2.01}, "distance_between_the_minima_u½Å": {"HSE06": 3.94, "DD-r²SCAN": 3.89, "HISS": 3.79, "r²SCAN": 3.76}, "longest_move_of_an_atom_Å": {"HSE06": 0.3, "DD-r²SCAN": 0.29, "HISS": 0.28, "r²SCAN": 0.29}, "part_of_each_relaxation_energy_from_ions_beyond_the_cell_eV": 0.14, "states": [{"charge": 3, "net_spin_μB": 0, "structure_in_HSE06": "One Al lies between the sites, with 6 N at 1.89 to 2.45 Å and 6 Ga at 2.41 to 2.57 Å. Only an atom's twelve nearest neighbours are counted, and others may be as near as the last.", "relaxation_energy_eV": {"HSE06": 0.98, "DD-r²SCAN": 1.02, "HISS": 1.09, "r²SCAN": 0.86}, "phonon_energy_meV": {"HSE06": 22, "DD-r²SCAN": 22, "HISS": 24, "r²SCAN": 21}, "Huang_Rhys_factor": {"HSE06": 40.0, "DD-r²SCAN": 41.0, "HISS": 42.0, "r²SCAN": 36.0}}, {"charge": 2, "net_spin_μB": 1, "structure_in_HSE06": "One Al lies between the sites, with 3 N at 1.85 Å and 6 Ga at 2.46 to 2.48 Å.", "relaxation_is_a_rough_one_from_an_extended_curve_in": "HSE06, DD-r²SCAN, HISS and r²SCAN", "relaxation_energy_eV": {"HSE06": 1.01, "DD-r²SCAN": 0.99, "HISS": 1.21, "r²SCAN": 0.83}, "phonon_energy_meV": {"HSE06": 24, "DD-r²SCAN": 26, "HISS": 28, "r²SCAN": 22}, "Huang_Rhys_factor": {"HSE06": 37.0, "DD-r²SCAN": 34.0, "HISS": 40.0, "r²SCAN": 32.0}}], "electron_capture": {"reaction": "Al_Ga–Ga_i(+3) + e⁻ → Al_Ga–Ga_i(+2)", "centre": "attractive", "energy_released_eV": {"HSE06": 0.53, "DD-r²SCAN": 0.86, "HISS": 0.96, "r²SCAN": 0.35}, "barrier_rests_on_an_extended_curve_in": "HSE06, DD-r²SCAN, HISS and r²SCAN", "barrier_on_the_curves_eV": {"HSE06": 0.06, "DD-r²SCAN": 0.0, "HISS": 0.01, "r²SCAN": 0.07}, "Marcus's_barrier_eV": {"HSE06": 0.05, "DD-r²SCAN": 0.01, "HISS": 0.01, "r²SCAN": 0.07}, "absorbed_light_that_frees_the_carrier_eV": {"HSE06": 1.51, "DD-r²SCAN": 1.88, "HISS": 2.05, "r²SCAN": 1.21}, "doubts_on_the_cross_section": "A value over 2.1e-13 cm² passes what s-wave scattering allows at 300 K, so it only shows that the capture is very fast.", "direct_multiphonon_cross_section_at_300_K_cm²": {"HSE06": 1.5e-12, "DD-r²SCAN": 1.3e-11, "HISS": 7.6e-12, "r²SCAN": 8.7e-13}, "its_range_among_the_hybrids_in_decades": 0.9, "in_HSE06": {"coupling_eV_per_u½Å": 0.21, "coupling_taken_at": "Al_Ga–Ga_i(+2)", "Sommerfeld_factor_at_300_K": 22.0, "coefficient_at_300_K_cm³_per_s": 3.9e-05, "cross_section_cm²": {"150 K": 1.2e-12, "450 K": 1.4e-12}, "its_activation_energy_near_300_K_eV": 0.0}}, "hole_capture": {"reaction": "Al_Ga–Ga_i(+2) + h⁺ → Al_Ga–Ga_i(+3)", "centre": "repulsive", "energy_released_eV": {"HSE06": 2.68, "DD-r²SCAN": 2.83, "HISS": 3.09, "r²SCAN": 2.01}, "Marcus's_barrier_eV": {"HSE06": 0.72, "DD-r²SCAN": 0.83, "HISS": 0.82, "r²SCAN": 0.4}, "emitted_light_eV": {"HSE06": 1.7, "DD-r²SCAN": 1.81, "HISS": 2.01, "r²SCAN": 1.15}, "its_width_at_0_K_eV": {"HSE06": 0.4, "DD-r²SCAN": 0.41, "HISS": 0.42, "r²SCAN": 0.39}, "doubts_on_the_cross_section": "The coupling along the line is very weak, as it is where symmetry forbids it, so other vibrations, or a band just past the edge, may carry the capture. A point charge overstates the repulsion of so heavy or weakly screened a carrier.", "direct_multiphonon_cross_section_at_300_K_cm²": {"HSE06": "under 1e-24", "DD-r²SCAN": "under 1e-24", "HISS": "under 1e-24", "r²SCAN": "under 1e-24"}, "in_HSE06": {"coupling_eV_per_u½Å": 0.0015, "coupling_taken_at": "Al_Ga–Ga_i(+2)", "Sommerfeld_factor_at_300_K": 7.2e-05}}, "agreement_between_methods": {"the_level_lies": {"in the gap's upper half": "HSE06, DD-r²SCAN, HISS and r²SCAN"}, "the_lower_barrier_on_the_curves_is": {"the electron's": "HSE06, DD-r²SCAN, HISS and r²SCAN"}, "the_electron's_capture_is": {"not inverted": "HSE06, DD-r²SCAN, HISS and r²SCAN"}, "the_hole's_capture_is": {"inverted": "HSE06, DD-r²SCAN, HISS and r²SCAN"}, "range_of_λ_among_the_hybrids_as_percent_of_its_mean": 15}, "atoms_in_HSE06": {"orbital_that_takes_the_carrier": "By Löwdin's projections at x = 0.75 and one k-point, which can make like atoms differ, it has 28% on Al1 (mostly s), 8% on N5 (mostly p), 8% on N6 (mostly p) and 7% on N4 (mostly p), and 8% on the half of the atoms that is furthest from the defect.", "bonds_and_near_distances_that_change_most_Å_from_+3_to_+2": ["Ga2–N3 2.104 → 2.216", "Ga3–N2 2.105 → 2.214", "Ga1–N1 2.105 → 2.211", "Ga6–Al1 2.566 → 2.463", "Ga5–Al1 2.562 → 2.462", "Ga4–Al1 2.561 → 2.464"], "columns": "atom | place at x = 0, in Å from the defect's middle | move to x = 1, in Å | moments at x = 0 and 1, in μB | Bader charges likewise", "nearest_atoms": ["Al1 | 0.00 0.00 0.00 | 0.01 0.00 0.30 | 0.00 0.24 | 2.48 2.02", "N1 | -1.49 0.86 0.79 | -0.03 0.01 0.11 | 0.00 0.04 | -1.89 -1.90", "N2 | 0.00 -1.72 0.79 | 0.00 -0.03 0.11 | 0.00 0.04 | -1.89 -1.90", "N3 | 1.49 0.86 0.79 | 0.03 0.02 0.11 | 0.00 0.04 | -1.89 -1.90", "Ga1 | -1.76 1.02 -1.29 | 0.14 -0.08 -0.02 | 0.00 0.06 | 1.62 1.57", "Ga2 | 1.77 1.02 -1.29 | -0.14 -0.08 -0.02 | 0.00 0.06 | 1.62 1.57", "Ga3 | 0.01 -2.04 -1.29 | 0.00 0.17 -0.02 | 0.00 0.06 | 1.62 1.57", "N4 | -1.53 -0.89 -1.68 | -0.11 -0.06 -0.13 | 0.00 0.08 | -1.74 -1.66", "N5 | 0.01 1.78 -1.68 | 0.00 0.12 -0.13 | 0.00 0.08 | -1.73 -1.66", "N6 | 1.54 -0.89 -1.68 | 0.10 -0.06 -0.13 | 0.00 0.08 | -1.73 -1.66", "Ga4 | -1.72 -0.99 1.62 | -0.05 -0.03 0.05 | 0.00 0.01 | 1.66 1.63", "Ga5 | 1.72 -0.99 1.62 | 0.06 -0.03 0.06 | 0.00 0.01 | 1.66 1.63", "Ga6 | 0.00 1.99 1.62 | 0.00 0.06 0.05 | 0.00 0.01 | 1.66 1.63"]}, "curves_in_HSE06": {"columns": "x | Q in u½Å | the cell's energy in eV above its own minimum, of Al_Ga–Ga_i(+3) | of Al_Ga–Ga_i(+2). Brackets mark a point that the curve leaves out, as one charge's electrons are changing their state there or before it, and a dash one that wasn't obtained.", "points": ["-1.47 | -5.78 | 2.662 | (2.926)", "-1.14 | -4.51 | 1.451 | (1.734)", "-0.80 | -3.14 | 0.636 | (0.934)", "-0.41 | -1.61 | 0.153 | (0.456)", "0.00 | 0.00 | 0.000 | (0.276)", "0.25 | 0.99 | 0.052 | (0.254)", "0.50 | 1.97 | 0.208 | (0.187)", "0.75 | 2.96 | 0.467 | 0.061", "1.00 | 3.94 | 0.833 | 0.000", "1.40 | 5.51 | 1.653 | 0.191", "1.70 | 6.69 | 2.481 | 0.611", "2.04 | 8.04 | 3.670 | 1.404", "2.40 | 9.47 | 5.211 | 2.598"]}, "host_crystal": {"primitive_cell_Å": ["3.1839 0.0000 0.0000", "-1.5920 2.7574 0.0000", "0.0000 0.0000 5.1846"], "supercell_matrix": [[3, -1, 1], [-2, -3, 2], [1, -2, -2]], "nearest_image_Å": 12.6, "means_over_directions_in_r²SCAN": {"optical_permittivity": 5.43, "static_permittivity": 9.95, "mean_longitudinal_optical_phonon_meV": 91}, "masses_of_one_band_and_valley_in_HSE06": {"electron": {"density_of_states": 0.2, "harmonic_mean": 0.2}, "hole": {"density_of_states": 1.4, "harmonic_mean": 0.51}}}, "notes_on_the_results": {"notes_with_values_in_HSE06_unless_they_name_another_method": ["In Al_Ga–Ga_i(+3), Al has left its site.", "This Al_Ga–Ga_i(+2) lies 0.18 eV above the lowest that was found at that charge, and so is metastable. The level between the two charges' lowest states is at 2.50 eV from the valence band's edge.", "In Al_Ga–Ga_i(+2), Al has left its site.", "Al_Ga–Ga_i(+2) is never the lowest charge if another defect of the same atoms counts at +3 (a negative U), by at least 0.24 eV: +3 and +1 are equal at 2.26 eV from the valence band's edge."]}, "run_times": ["HSE06 relaxation and search for lower electronic states in our DFT code, 4 runs (157 atoms): 22 to 32 s each on one H100.", "HSE06 in our DFT code: both charges' relaxations, the points of both curves, and the searches for lower electronic states (157 atoms): 153 s on one H100.", "HSE06 relaxation of the perfect supercell, and band edges in the primitive cell, in our DFT code (156 atoms): 19 s on one H200.", "HSE06 electron–phonon couplings with the band edges in our DFT code (157 atoms): 85 s on one H100.", "DD-r²SCAN in our DFT code: both charges' relaxations, the points of both curves, and the searches for lower electronic states (157 atoms): 190 s on one H100.", "DD-r²SCAN relaxation of the perfect supercell, and band edges in the primitive cell, in our DFT code (156 atoms): 17 s on one H200.", "HISS in our DFT code: both charges' relaxations, the points of both curves, and the searches for lower electronic states (157 atoms): 231 s on one H100.", "HISS relaxation of the perfect supercell, and band edges in the primitive cell, in our DFT code (156 atoms): 28 s on one H200.", "r²SCAN in our DFT code: both charges' relaxations, the points of both curves, and the searches for lower electronic states (157 atoms): 748 s on 32 vCPUs (Intel Xeon 6975P-C).", "r²SCAN relaxation of the perfect supercell, and band edges in the primitive cell, in our DFT code (156 atoms): 12 s on one H200."]}